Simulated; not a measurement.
{"formula": "Ce3Pm2HoN6", "space_group": "C2/m", "property": "band gap", "method": {"name": "HSE06, without phonons or spin–orbit coupling", "program": "our DFT code", "known_error": "In our tests HSE06 left no gap in two magnets that are measured to have one of about 1 eV or more."}, "notes": ["The calculation keeps the crystal's symmetry, so it could miss a gap that needs orbitals or charges to order, or atoms to pair.", "The remaining notes are on the crystal's structure and ground state.", "Pm and Ho are calculated as trivalent, with their 4f electrons held in the core, so those moments and levels are left out. Their PAW files are pslibrary's, regenerated with an added f projector that was set by agreement with VASP.", "r²SCAN leaves the 4f electron of trivalent Ce at the Fermi level, which can make an insulator a metal. A partly filled 4f shell has several states in r²SCAN, and a calculation can end in one that is up to 0.1 eV per atom above the lowest.", "r²SCAN can give a metal moments that are too large, or that the real one lacks, and can choose the wrong order."], "caution": "The crystal's structure or ground state is in some doubt; see the notes after the results.", "structure": {"cell": {"a": 6.176, "b": 10.697, "c": 6.175, "beta": 109.44}, "sites": [["Ce", "2a", 0, 0, 0], ["Ce", "4g", 0, 0.3341, 0], ["Pm", "4h", 0, 0.1668, 0.5], ["Ho", "2d", 0, 0.5, 0.5], ["N", "4i", 0.2606, 0, 0.7535], ["N", "8j", 0.2458, 0.3382, 0.7521]], "relaxed_in": "r²SCAN", "starting_structure": "a calculated one from the Alexandria database"}, "values": {"band_gap_eV": 0.0, "sizes_of_the_largest_moments_within_atomic_spheres_μB": {"Ce": 0.8}}, "ground_state": {"method": "r²SCAN", "program": "our DFT code", "energy_above_hull_meV_per_atom": 13, "band_gap_eV": 0.0, "magnetic_order_without_the_4f_moments_of_Pm_and_Ho": "antiferromagnetic", "kind_of_order_is_decided_in_this_method": false}, "notes_on_the_results": {"notes": ["The remaining notes are on the crystal's structure and ground state.", "The magnetic order is undecided, since the lowest states are too close to rank with confidence."]}, "run_times": {"this_property": ["Our DFT code, HSE06 single point with band energies (24 atoms, 45 k-points, bands at 10 k-points, spin-polarised): 44 min on 16 vCPUs (AMD EPYC).", "Our DFT code, HSE06 single point with band energies (24 atoms, 45 k-points, bands at 10 k-points, spin-polarised): 37 min on 32 vCPUs (Intel Xeon).", "Our DFT code, PBEsol+U single point, 2 runs (24 atoms, 9 k-points, spin-polarised): 34 to 49 s each on 4 vCPUs (Intel Xeon).", "Our DFT code, PBEsol+U search for the lowest filling of the orbitals (24 atoms, 9 k-points, spin-polarised, light settings): 5.1 min on 4 vCPUs (Intel Xeon).", "Together these used 32 vCPU-hours."]}}